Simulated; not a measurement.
{"formula": "Bi2NiRhO8", "space_group": "P2/m", "property": "orbital make-up of the electronic states", "method": {"name": "r²SCAN+U (U = 2.4 eV on Ni), with Löwdin's projections of the states", "program": "our DFT code", "known_error": "In our tests on eleven compounds of Cr to Ni, VASP's U, which acts on other orbitals than our DFT code's, gave the d states 1 to 9 points more of the valence edge, in one made the lowest empty state another band's, and moved the d states' centre up by up to 0.4 eV and the anion's p down by up to 0.6 in the five where those were compared, while another choice of orbitals often changes a share by 10 to 60% of itself."}, "notes": ["Our DFT code projects the states on free atoms' orbitals, made orthogonal by Löwdin's method, and our own script averages over energy, so counts and shares are approximate.", "A shell's centre is the mean energy of the middle 80% of its filled states, over all its element's atoms, and its marks are the means around their 10% and 90% points. Its count includes its share of the bonds, so a formally empty shell has one too.", "What a shell has below the lowest energy that is counted, as in the 2s bands of N, O and F, is left out, so its count can be short.", "Energies are from the Fermi level, and states are counted down to −12 eV, or −17 for Bi 6s. A shell may have gaps between its marks, so its centre is a mean and needn't be a level. Weight in a distant band can pull a mark far out, and the centre too.", "The U lowers the filled states of the shell that it acts on and raises the empty ones, so these figures depend on its size.", "Densities of states are of both spins, and are converged to about 5%, except beside narrow peaks and in dips. Those at the Fermi level are averaged over about 0.1 eV, so beside a steep edge they take in its tail.", "The rest of the states lies in shells that aren't named, such as most elements' outer s, or in no orbital, as between the atoms. Most metals' empty p shells aren't projected on, so their neighbours' counts and shares take in part of that weight.", "These states are calculated without spin–orbit coupling, which would split Bi 6p.", "The remaining notes are on the crystal's structure and ground state.", "The magnetic orders were compared without spin–orbit coupling, which is strong on Rh, and can change which is lowest.", "r²SCAN+U can choose the wrong magnetic order, or give one to a crystal that really has none."], "caution": "The crystal's structure or ground state is in some doubt; see the notes after the results.", "values": {"filled_shells": {"Bi 6s": {"electrons_per_atom": 1.1, "centre_eV": -9.96, "lower_mark_eV": -10.9, "upper_mark_eV": -4.9}, "Bi 6p": {"electrons_per_atom": 1.1, "centre_eV": -5.27, "lower_mark_eV": -6.9, "upper_mark_eV": -2.4}, "Ni 3d": {"electrons_per_atom": 8.1, "centre_eV": -3.19, "lower_mark_eV": -5.6, "upper_mark_eV": -1.4}, "Rh 4d": {"electrons_per_atom": 6.9, "centre_eV": -3.66, "lower_mark_eV": -6.6, "upper_mark_eV": -0.7}, "O 2p": {"electrons_per_atom": 4.9, "centre_eV": -3.57, "lower_mark_eV": -6.8, "upper_mark_eV": -1.4}}, "states_at_the_fermi_level_per_eV_per_atom": 0.16, "mean_states_per_eV_per_atom_in_ranges_from_the_fermi_level": {"−1.5 to 0 eV": 0.43, "−0.3 to 0 eV": 0.16, "0 to 0.3 eV": 0.29, "0 to 1.5 eV": 0.2}, "shares_at_the_fermi_level_percent": {"Rh 4d": 52, "O 2p": 43, "Ni 3d": 1, "Bi 6p": 1, "the rest": 2}, "states_at_the_fermi_level_per_eV_per_atom_of_its_element": {"Bi 6s": 0.003, "Bi 6p": 0.01, "Ni 3d": 0.027, "Rh 4d": 0.99, "O 2p": 0.1}}, "structure": {"cell": {"a": 4.673, "b": 6.614, "c": 4.68, "beta": 90.5}, "sites": [["Bi", "2i", 0, 0.2458, 0], ["Ni", "1g", 0.5, 0, 0.5], ["Rh", "1h", 0.5, 0.5, 0.5], ["O", "2m", 0.2047, 0, 0.8001], ["O", "2n", 0.2104, 0.5, 0.7955], ["O", "4o", 0.3132, 0.2589, 0.3194]], "relaxed_in": "r²SCAN+U (U = 2.4 eV on Ni)", "starting_structure": "a calculated one from the Alexandria database"}, "ground_state": {"method": "r²SCAN+U", "program": "our DFT code", "energy_above_hull_meV_per_atom": 73, "magnetic_order": "antiferromagnetic"}, "notes_on_the_results": {"notes": ["Within 1.5 eV of the Fermi level the density of states, per eV and atom and averaged over about 0.1 eV, is highest (0.92) at −1.30 eV. Within 1.5 eV of the Fermi level it is lowest (0.089) at +0.40 eV.", "The remaining notes are on the crystal's structure and ground state.", "The crystal's structure is within 0.1 Å of space group Cmmm.", "The electrons with a U may settle in several states, and this is the lowest that a search found in this cell.", "The crystal comes out as a metal with its U, which suits insulators: a U favours moments, and an order of charges or orbitals that would open a gap can be missed."]}, "run_times": {"this_property": ["Our DFT code, r²SCAN+U single point with density of states (24 atoms, 192 k-points, 980-point k-mesh for the density of states, spin-polarised): 5.3 min on 16 vCPUs (AMD EPYC)."]}}